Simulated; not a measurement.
{"formula": "Sc6Co16Si7", "space_group": "Fm-3m", "property": "magnetic moments under pressure", "method": {"name": "r²SCAN, from cells of slightly less and more volume with the shape and atoms relaxed, at 0 K", "program": "dft", "known_error": "In our tests of r²SCAN on three strongly magnetic metals, the net moment's fall with pressure was within 12% of the measured one in two of them, but three times too small in YFe₂, and in 29 crystals whose d ln m/d ln V was 1 or more, another meta-GGA found no magnetic order in half, and typically differed by a factor of two in the rest."}, "notes": ["The remaining notes are on the crystal's structure and ground state.", "r²SCAN can give a metal moments that are too large, or that the real one lacks, and can choose the wrong order."], "structure": {"cell": {"a": 11.363}, "sites": [["Sc", "24e", 0.2838, 0, 0], ["Co", "32f", 0.1205, 0.1205, 0.1205], ["Co", "32f", 0.3266, 0.3266, 0.3266], ["Si", "4a", 0, 0, 0], ["Si", "24d", 0, 0.25, 0.25]], "relaxed_in": "r²SCAN", "starting_structure": "a calculated one from the Materials Project"}, "values": {"log_moment_slope_with_log_volume": 2.69, "hydrostatic_bulk_modulus_GPa": 162}, "ground_state": {"method": "r²SCAN", "program": "dft", "energy_above_hull_meV_per_atom": 0, "magnetic_order": "antiferromagnetic"}, "notes_on_the_results": {"notes": ["With 2% less and more volume (steps of 0.02 in ln V), and the shape and atoms relaxed, in the same magnetic order, the pressure changes by +3.39 and −3.08 GPa, which is a bulk modulus of 162 GPa.", "The integral of the spin density's size, which is 0.66 μB per atom, changes by −5.47% when squeezed and by +5.29% when stretched, so d ln m/d ln V is 2.69."]}, "run_times": {"this_property": ["r²SCAN relaxation in a fixed cell, 3 runs (29 atoms, 6×6×6 k-mesh, spin-polarised): from 67 s (2 steps) to 3.1 min (4 steps) on 16 vCPUs (AMD EPYC), summing to 5.9 min."]}}